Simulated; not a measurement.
{"formula": "Ti5In4", "space_group": "I4/mmm", "property": "relaxed structure and formation energy", "method": {"name": "r²SCAN", "program": "dft", "known_error": "On alloys and other crystals with few anions or none in our tests, it missed measured formation enthalpies by 0.05 eV per atom and volumes by 1.5% on average. Its competing phases and elements may have used any of our builds. Put on one zero, their energies agreed within 0.13 meV per atom in nine of ten, but about one magnetic run in fifty ended in another state."}, "notes": ["A learned potential took the relaxation's first steps, and DFT finished it. No distortion of lower symmetry was looked for, except any that an order of spins or orbitals brings, so the crystal may be unstable against one.", "The hull is built from a list of measured and predicted phases of these elements, in the same method. Most of those were relaxed by a learned potential and then loosely by DFT, which in a few left the potential's cell as it was.", "In our tests the cohesive energies of 22 transition metals missed by 0.4 eV per atom on average, and a compound carries its elements' errors in proportion.", "The states at the Fermi level are averaged over about 0.1 eV.", "A label such as Ti1 counts that element's sites, in the structure's order.", "The formation energy is relative to ω-Ti (lower in r²SCAN than its usual form) and tetragonal In."], "caution": "Some of these results are doubtful; see the notes after them.", "values": {"formation_energy_eV_per_atom": -0.175, "energy_above_hull_meV_per_atom": 76, "cohesive_energy_eV_per_atom": 3.84, "band_gap_eV": 0.0, "states_at_fermi_level_per_eV_per_atom": 0.55, "unenhanced_sommerfeld_coefficient_mJ_per_K2_per_mol_of_atoms": 1.29, "density_g_per_cm3": 6.76, "volume_Å3_per_atom": 19.07, "magnetic_order": "antiferromagnetic", "kind_of_order_is_decided_in_this_method": true, "net_moment_μB_per_formula_unit": 0.0, "dimensions_of_bonding": 3, "is_polar": false, "nearest_neighbours_Å": {"Ti–Ti": 2.81, "In–In": 2.91, "Ti–In": 2.92}, "neighbours": {"Ti1": "8 In at 2.92 Å and 6 Ti (2 at 3.32 and 4 at 3.48 Å)", "Ti2": "8 Ti (4 at 2.81 and 4 at 3.21 to 3.48 Å) and 6 In (4 at 2.97 and 2 at 3.39 Å)", "In": "6 In (2 at 2.91, 2 at 3.32 and 2 at 3.40 Å) and 8 Ti (2 at 2.92, 4 at 2.97 and 2 at 3.39 Å)"}, "lowest_mixture_of_other_formulas": [{"formula": "TiIn", "space_group": "P4/mmm", "share_of_atoms": 0.667, "formation_energy_eV_per_atom": -0.263, "structure_is_from": "the Materials Project"}, {"formula": "Ti2In", "space_group": "I4/mmm", "share_of_atoms": 0.333, "formation_energy_eV_per_atom": -0.227, "structure_is_from": "OQMD"}], "energy_above_that_mixture_meV_per_atom": 76}, "structure": {"cell": {"a": 10.171, "c": 3.318}, "sites": [["Ti", "2a", 0, 0, 0], ["Ti", "8i", 0.3422, 0, 0], ["In", "8h", 0.333, 0.333, 0]], "relaxed_in": "r²SCAN", "before_relaxation": {"source": "a calculated one from the Alexandria database", "space_group": "I4/mmm", "cell": {"a": 10.209, "c": 3.327}, "sites": [["Ti", "2a", 0, 0, 0], ["Ti", "8i", 0.3443, 0, 0], ["In", "8h", 0.3338, 0.3338, 0]]}}, "notes_on_the_results": {"notes": ["Another structure of this formula, one built by analogy in space group P6_3/mcm, lies 6 meV per atom above the crystal.", "DFT often gives a metal weak moments that the real one lacks, so this one's may not be real.", "In its magnetic order, a distortion strains the crystal by up to 0.7% and shifts atoms by up to 0.04 Å, which is averaged out in the structure that is given."]}, "run_times": {"relaxation_and_ground_state": ["The learned potential PET-MAD, first guess at the structure, which DFT may not use (9 atoms): 15 s on 4 vCPUs (AMD EPYC).", "r²SCAN single point, 9 runs: from 7 s (9 atoms, 375 k-points, light settings) to 3.8 min (18 atoms, 324 k-points, spin-polarised) on 4 vCPUs, summing to 9.5 min.", "r²SCAN single point, 3 runs (spin-polarised): from 10 s (9 atoms, 648 k-points) to 61 s (36 atoms, 80 k-points, light settings) on 16 vCPUs, summing to 94 s.", "r²SCAN single point, 2 runs (18 atoms, 160 k-points, spin-polarised, light settings): 3 s each on one H100 GPU.", "r²SCAN relaxation (9 atoms, 375 k-points, spin-polarised, 5 steps): 4 s on one H100 GPU.", "r²SCAN relaxation (18 atoms, 120 k-points, spin-polarised, 7 steps): 68 s on 16 vCPUs (Intel Xeon).", "r²SCAN relaxation (9 atoms, 375 k-points, spin-polarised, 5 steps): 72 s on 4 vCPUs (Intel Xeon Platinum 8488C).", "r²SCAN single point with band energies (18 atoms, 324 k-points, bands at 216 k-points, spin-polarised): 5 s on one H100 GPU.", "Together these used 87 vCPU-minutes and 15 s of an H100."]}}